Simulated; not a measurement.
{"formula": "HfNb2In", "space_group": "Imm2", "property": "optical response and colour of a metal", "method": {"name": "r²SCAN", "program": "dft", "known_error": "In our tests on 21 metals, its reflectance near 633 nm missed the measured one by 4 percentage points in the median, but by 19 to 28 in copper, TiN and AuAl₂, and in an earlier test by 38 in VN."}, "notes": ["The spectrum is that of independent particles, without local fields or spin–orbit coupling. The free electrons' damping isn't calculated, but taken as 0.1 eV. The transitions between bands are smeared by 0.1 eV, and their lifetimes, which would smooth peaks and dips, are left out.", "A reflectance is a flat surface's at normal incidence, and the colour is that of its mirror reflection in daylight. They and ε are means over polarisations. The film is free-standing and has that mean ε, and the sunlight is AM1.5G. The sphere is far smaller than the wavelength, and a value for a range is a mean over photon energy.", "The lowest plasmon is taken as the first energy at which ε₁ rises through zero with an ε₂ under 2, or under 5 if that zero is sharp. The strongest peak of energy loss can lie far higher. Over 8 eV ε₁ often grazes zero, so the plasmon can be many eV wide, and another zero could have counted. Its energy hasn't been tested against measurement."], "structure": {"cell": {"a": 3.674, "b": 4.767, "c": 9.017}, "sites": [["Hf", "2a", 0, 0, 0], ["Nb", "2a", 0, 0, 0.4718], ["Nb", "2b", 0, 0.5, 0.7465], ["In", "2b", 0, 0.5, 0.2334]], "relaxed_in": "r²SCAN", "starting_structure": "a calculated one from the Alexandria database"}, "values": {"unscreened_plasma_energy_of_free_electrons_eV": 3.7, "least_unscreened_plasma_energy_over_polarisations_eV": 2.94, "polarisation_of_plasmon_and_onset": "along a", "lowest_plasmon_eV": 16.81, "interband_onset_eV": null, "reflectance_percent": {"450 nm": 51, "550 nm": 50, "633 nm": 58, "650 nm": 60}, "permittivity_at_633_nm": {"ε1": -3.5, "ε2": 21}, "interband_ε2": {"0.5 eV": 71, "0.75 eV": 42, "1 eV": 38, "1.25 eV": 34, "1.5 eV": 35, "2 eV": 20, "3 eV": 18, "5 eV": 10}, "plasmonic_quality_−ε1/ε2_at_633_nm": 0.16, "colour_CIELAB": {"L*": 77, "a*": 4, "b*": 2, "C*": 5}, "sunlight_absorbed_by_an_opaque_piece_percent": 41, "daylight_through_a_10_nm_film_percent": 24, "width_of_hyperbolic_range_eV": 0.0, "absorption_of_a_small_sphere_in_water_um2_per_um3": {"400 to 700 nm": 13, "700 to 1350 nm": 3.9}, "mean_interband_ε2_from_800_to_2500_nm": 41}, "ground_state": {"method": "r²SCAN", "program": "dft", "energy_above_hull_meV_per_atom": 88, "magnetic_order": "none"}, "notes_on_the_results": {"notes": ["The free electrons' plasma energy is 3.70 eV (4.8 along a, 2.9 along b and 3.1 along c). The plasmon is given for light polarised along a, where the crystal conducts best. That polarisation's ε₁ first rises through zero at 2.27 eV, but with an ε₂ of 14 that is too damped to count as a plasmon. The lowest zero that is sharp, or has little loss, is the plasmon at 16.81 eV.", "For light polarised along a, the ε₂ of the transitions between bands is already over 1 at 0.3 eV, the lowest energy that is looked at, so no onset is given. A clear window, in which it stays under 1 just above the plasmon, is looked for only where the plasmon lies under 5 eV.", "At 633 nm, by axis, ε is −7.7 + 19i along a, 0.78 + 22i along b and −3.5 + 23i along c. Depending on the polarisation, it reflects 62% along a, 55% along b and 59% along c, a contrast of 7 points.", "The absorption of a small sphere of it in water has no strong, clear peak between 0.5 and 5 eV, but rises to 52 μm² per μm³ by 5 eV. The sphere's plasmon needs ε₁ near −3.5 and a small ε₂.", "From 0.68 eV to 2.27 eV, ε₁ is negative for one polarisation and positive for another, and that is the widest of several such stretches. But to count as hyperbolic it has to be larger in size than ε₂ in both, and no such range is 0.05 eV wide. Within that stretch it comes nearest at 1.28 eV, where ε is −15 + 35i along a, 15 + 28i along b and 14 + 42i along c."]}, "run_times": {"this_property": ["r²SCAN single point with independent-particle optics (4 atoms, 768 k-points, 384-point k-mesh for the optics, 73 bands, k·p interpolation between the k-points): 59 s on 4 vCPUs (Intel Xeon)."]}}